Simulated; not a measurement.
{"formula": "La3NiInS7", "space_group": "P6_3", "property": "relaxed structure and formation energy", "method": {"name": "r²SCAN", "program": "dft", "known_error": "On compounds other than oxides and halides in our tests, it missed measured formation enthalpies by 0.06 eV per atom and volumes by 1.6% on average. Its competing phases and elements may have used any of our builds. Put on one zero, their energies agreed within 0.13 meV per atom in nine of ten, but about one magnetic run in fifty ended in another state."}, "notes": ["The hull is built from a list of measured and predicted phases of these elements, in the same method. Most of those were relaxed by a learned potential and then loosely by DFT, which in a few left the potential's cell as it was.", "In our tests the cohesive energies of 22 transition metals missed by 0.4 eV per atom on average, and a compound carries its elements' errors in proportion.", "A label such as S1 counts that element's sites, in the structure's order.", "Our list of phases has no other structure of this formula, so none was compared.", "r²SCAN can choose the wrong magnetic order, or give one to a crystal that really has none."], "caution": "Some of these results are doubtful; see the notes after them.", "values": {"formation_energy_eV_per_atom": -1.818, "energy_above_hull_meV_per_atom": 8, "cohesive_energy_eV_per_atom": 5.11, "band_gap_eV": 1.7, "gap_is_direct": false, "least_direct_gap_eV": 1.75, "density_g_per_cm3": 4.78, "volume_Å3_per_atom": 23.57, "magnetic_order": "antiferromagnetic", "kind_of_order_is_decided_in_this_method": true, "net_moment_μB_per_formula_unit": 0.0, "dimensions_of_bonding": 3, "is_polar": true, "nearest_neighbours_Å": {"In–S": 2.41, "Ni–S": 2.46, "La–S": 2.87}, "neighbours": {"La": "7 S at 2.87 to 3.13 Å [2 more S at 3.99 to 4.01 Å]", "Ni": "6 S (3 at 2.46 and 3 at 2.56 Å) [NiS₆ octahedron, angles 82 to 96°]", "In": "4 S (1 at 2.41 and 3 at 2.46 Å) [InS₄ tetrahedron, angles 103 to 115°]", "S1": "1 In at 2.41 Å and 3 La at 2.87 Å", "S2": "1 In at 2.46 Å and 3 La (1 at 2.93, 1 at 2.99 and 1 at 3.13 Å)", "S3": "2 Ni at 2.46 and 2.56 Å (79° apart) and 3 La (1 at 2.89, 1 at 2.94 and 1 at 2.96 Å)"}, "shortest_distances_of_other_pairs_Å": {"Ni–Ni": 3.2, "La–Ni": 3.47, "La–In": 3.77}, "lowest_mixture_of_other_formulas": [{"formula": "La3InS6", "space_group": "P2_12_12", "share_of_atoms": 0.833, "formation_energy_eV_per_atom": -2.094, "structure_is_from": "the Materials Project"}, {"formula": "NiS", "space_group": "P6_3/mmc", "share_of_atoms": 0.167, "formation_energy_eV_per_atom": -0.486}], "energy_above_that_mixture_meV_per_atom": 8}, "measured": ["Measured at 173 K: a = 10.147 Å and c = 6.283 Å (Rudyk et al., Journal of Solid State Chemistry, 2013; COD 1562503). The relaxed volume is 1.0% larger. In the measured cell, the relaxed fractional coordinates put every atom within 0.18 Å of its measured place. One Ni atom's 6 nearest S in the measured crystal lie at a mean of 2.60 Å, and in the relaxed one the same atoms lie at a mean of 2.51 Å. Either the calculation or the measurement may be at fault, since published coordinates are often much less sure than the cell.", "Measured: volume 23.34 Å³/atom (173 K, diffraction)."], "structure": {"cell": {"a": 10.111, "c": 6.391}, "sites": [["La", "6c", 0.1541, 0.3734, 0], ["Ni", "2a", 0, 0, 0.3247], ["In", "2b", "1/3", "2/3", 0.4296], ["S", "2b", "1/3", "2/3", 0.806], ["S", "6c", 0.0809, 0.5642, 0.2648], ["S", "6c", 0.0939, 0.2203, 0.5874]], "relaxed_in": "r²SCAN", "before_relaxation": {"source": "a measured one from the Crystallography Open Database", "space_group": "P6_3", "cell": {"a": 10.147, "c": 6.283}, "sites": [["La", "6c", 0.1498, 0.3742, 0], ["Ni", "2a", 0, 0, 0.3022], ["In", "2b", "1/3", "2/3", 0.4267], ["S", "2b", "1/3", "2/3", 0.8064], ["S", "6c", 0.0822, 0.5674, 0.2619], ["S", "6c", 0.0969, 0.2351, 0.5616]]}}, "notes_on_the_results": {"notes": ["DFT reaches this structure both by itself and after a learned potential has taken the relaxation's first steps. No distortion of lower symmetry was looked for, except any that an order of spins or orbitals brings, so the crystal may be unstable against one.", "Through its 7 S, La shares a face with 1 Ni, edges with 4 La, 1 Ni and 1 In, and corners with 6 La, 1 Ni and 2 In. Through its 6 S, Ni shares faces with 3 La and 2 Ni, edges with 3 La, and corners with 3 La. Through its 4 S, In shares edges with 3 La, and corners with 6 La.", "The formation energy is relative to double hcp La, ferromagnetic fcc Ni, tetragonal In and orthorhombic S₈.", "The relaxed crystal is itself among the listed phases, one from the Materials Project, and the Materials Project or the COD lists a sample in its space group.", "The band gap is indirect, from M to L. The least direct gap lies at a point near k = (0.17, 0.08, 0.29). Here k is in the reciprocal axes of the conventional cell.", "Without a U, the gap in r²SCAN of a compound with moments on an open d shell can be several times too narrow."]}, "run_times": {"relaxation_and_ground_state": ["The learned potential PET-OMat, first guess at the structure, which DFT may not use (24 atoms): 9 s on 4 vCPUs (Intel Xeon).", "r²SCAN single point, 4 runs (24 atoms, 36 k-points): from 24 s (light settings) to 62 s (spin-polarised) on 4 vCPUs (AMD EPYC), summing to 3.1 min.", "r²SCAN single point, 8 runs (spin-polarised): from 17 s (24 atoms, 36 k-points, light settings) to 54 s (48 atoms, 32 k-points, light settings) on 16 vCPUs, summing to 4.8 min.", "r²SCAN relaxation, 2 runs (24 atoms, spin-polarised): 22 s (16 k-points, 5 steps) and 34 s (36 k-points, 6 steps) on 16 vCPUs (AMD EPYC).", "r²SCAN single point with band energies, 2 runs (24 atoms, 96 k-points, spin-polarised): 70 s (bands at 32 k-points) and 99 s (bands at 84 k-points) on 16 vCPUs (AMD EPYC).", "Together these used 2.5 vCPU-hours."]}}